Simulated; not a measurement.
{"formula": "Sc4Pd7Si2", "space_group": "Pbam", "property": "relaxed structure and formation energy", "method": {"name": "r²SCAN", "program": "dft", "known_error": "On alloys and other crystals with few anions or none in our tests, it missed measured formation enthalpies by 0.05 eV per atom and volumes by 1.5% on average. Its competing phases and elements may have used any of our builds. Put on one zero, their energies agreed within 0.13 meV per atom in nine of ten, but about one magnetic run in fifty ended in another state."}, "notes": ["A learned potential took the relaxation's first steps, and DFT finished it. No distortion of lower symmetry was looked for, except any that an order of spins or orbitals brings, so the crystal may be unstable against one.", "The hull is built from a list of measured and predicted phases of these elements, in the same method. Most of those were relaxed by a learned potential and then loosely by DFT, which in a few left the potential's cell as it was.", "In our tests the cohesive energies of 22 transition metals missed by 0.4 eV per atom on average, and a compound carries its elements' errors in proportion.", "The states at the Fermi level are averaged over about 0.1 eV.", "A label such as Sc1 counts that element's sites, in the structure's order.", "The formation energy is relative to hcp Sc (ferromagnetic in r²SCAN, unlike the real metal; the moments lower that metal by about 40 meV per Sc atom), fcc Pd (ferromagnetic in r²SCAN, unlike the real metal; the moments lower that metal by about 10 meV per Pd atom) and diamond Si.", "Our list of phases has no other structure of this formula, so none was compared."], "values": {"formation_energy_eV_per_atom": -0.941, "energy_above_hull_meV_per_atom": 9, "cohesive_energy_eV_per_atom": 5.11, "band_gap_eV": 0.0, "states_at_fermi_level_per_eV_per_atom": 0.44, "unenhanced_sommerfeld_coefficient_mJ_per_K2_per_mol_of_atoms": 1.03, "density_g_per_cm3": 7.7, "volume_Å3_per_atom": 16.27, "magnetic_order": "none", "dimensions_of_bonding": 3, "is_polar": false, "nearest_neighbours_Å": {"Pd–Si": 2.37, "Sc–Pd": 2.76, "Sc–Si": 2.83}, "neighbours": {"Sc1": "4 Si (2 at 2.83 and 2 at 2.84 Å), 8 Pd at 2.94 to 3.06 Å and 3 Sc (1 at 3.26 and 2 at 3.51 Å)", "Sc2": "10 Pd at 2.76 to 2.92 Å and 2 Sc at 3.12 and 3.26 Å [cuboctahedron]", "Pd1": "4 Sc at 2.77 Å and 8 Pd (4 at 2.80, 2 at 2.97 and 2 at 3.07 Å)", "Pd2": "2 Si at 2.37 Å (112° apart), 4 Sc at 2.76 to 2.96 Å and 6 Pd (2 at 2.80, 2 at 2.91 and 2 at 2.92 Å) [distorted cuboctahedron]", "Pd3": "1 Si at 2.44 Å, 5 Pd at 2.85 to 2.97 Å and 6 Sc (2 at 2.88, 2 at 2.89 and 2 at 2.97 Å) [cuboctahedron]", "Pd4": "2 Si at 2.49 Å (100° apart), 4 Pd (1 at 2.89, 2 at 2.91 and 1 at 3.07 Å) and 6 Sc (2 at 2.92, 2 at 2.94 and 2 at 3.06 Å) [cuboctahedron]", "Si": "5 Pd (2 at 2.37, 1 at 2.44 and 2 at 2.49 Å) and 4 Sc (2 at 2.83 and 2 at 2.84 Å)"}, "shortest_distances_of_other_pairs_Å": {"Si–Si": 3.81}, "lowest_mixture_of_other_formulas": [{"formula": "Sc2Pd5", "space_group": "Pnma", "share_of_atoms": 0.538, "formation_energy_eV_per_atom": -0.899, "structure_is_by_analogy": true}, {"formula": "ScPdSi", "space_group": "Pmmn", "share_of_atoms": 0.462, "formation_energy_eV_per_atom": -1.01, "structure_is_by_analogy": true}], "energy_above_that_mixture_meV_per_atom": 9}, "structure": {"cell": {"a": 6.546, "b": 16.473, "c": 3.924}, "sites": [["Sc", "4g", 0.0245, 0.2885, 0], ["Sc", "4g", 0.2176, 0.539, 0], ["Pd", "2b", 0, 0, 0.5], ["Pd", "4g", 0.0927, 0.8844, 0], ["Pd", "4h", 0.0908, 0.4215, 0.5], ["Pd", "4h", 0.209, 0.1666, 0.5], ["Si", "4h", 0.1666, 0.8094, 0.5]], "relaxed_in": "r²SCAN", "before_relaxation": {"source": "a guess, made by putting other elements into another crystal's structure, and relaxing or resizing it with learned potentials", "space_group": "Pbam", "cell": {"a": 6.536, "b": 16.357, "c": 3.955}, "sites": [["Sc", "4g", 0.0275, 0.2899, 0], ["Sc", "4g", 0.2172, 0.5391, 0], ["Pd", "2b", 0, 0, 0.5], ["Pd", "4g", 0.0903, 0.8843, 0], ["Pd", "4h", 0.0926, 0.4214, 0.5], ["Pd", "4h", 0.2116, 0.1663, 0.5], ["Si", "4h", 0.1619, 0.8082, 0.5]]}}, "notes_on_the_results": {"notes": ["The relaxed crystal is itself among the listed phases, one built by analogy with a form of Sc₄Pt₇Si₂.", "No lower state came from starting with parallel or opposed spins."]}, "run_times": {"relaxation_and_ground_state": ["The learned potential PET-MAD, first guess at the structure, which DFT may not use (26 atoms): 18 s on 4 vCPUs (AMD EPYC).", "r²SCAN single point (26 atoms, 24 k-points, spin-polarised): 55 s on 4 vCPUs (Intel Xeon).", "r²SCAN single point, 12 runs: from 9 s (26 atoms, 100 k-points, light settings) to 91 s (52 atoms, 48 k-points, spin-polarised, light settings) on 16 vCPUs, summing to 7.5 min.", "r²SCAN relaxation (26 atoms, 100 k-points, 5 steps): 65 s on 16 vCPUs (Intel Xeon).", "r²SCAN single point with band energies (26 atoms, 100 k-points, bands at 134 k-points): 56 s on 16 vCPUs (Intel Xeon).", "Together these used 2.6 vCPU-hours."]}}